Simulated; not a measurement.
{"title": "A matched pair for the selective deposition of Ru: Ru(tmm)(CO)₃, with SiMe₃(NMe₂) as the inhibitor, on Ru(0001) and on hydroxylated SiC", "precursor": "Ru(tmm)(CO)₃ [tricarbonyl(trimethylenemethane)ruthenium]", "inhibitor": "SiMe₃(NMe₂) [(dimethylamino)trimethylsilane]", "co-reactant": "H₂ [hydrogen]", "series": ["Selective deposition: Ru(tmm)(CO)₃ [tricarbonyl(trimethylenemethane)ruthenium], after SiMe₃(NMe₂) [(dimethylamino)trimethylsilane], on two surfaces. The first is bare Ru(0001), and the second is each member in turn"], "method": "Plane-wave PAW DFT, on periodic slabs. Learned potentials quenched any glass and proposed the poses and paths, and r²SCAN+rVV10 refined the lowest, so it gives the structures, bond lengths and charges. The other functionals' energies are single points on those structures, with hybrids only where the slab has a gap. A lower pose or path may exist, and only a few sorts of first reaction were searched. On a layer those were up to three sorts at what is left of the surface, and one attack on the inhibitor.", "known_errors": "Such calculations failed our test of whether they predict a measured selectivity. A kinetic rule, which we fixed beforehand, turned their energies into a call of growth on one surface, on the other, or with no selectivity. It was right for 22 of 50 published cases (44%), where always saying “no selectivity” is right for 25. Of the 25 selective cases it got 6 and had 3 backwards, and it called 9 of the other 25 selective. Where all the functionals agreed it was right for 19 of 38. On 24 further cases it got 11, as does that same guess. This tests the slabs, the energies and that rule together, and says nothing of any one energy's accuracy. The simpler comparisons of rates that are given here weren't tested themselves, and neither they nor the methods' agreement should be read as a forecast of whether or where a film grows. Each surface is one small, ideal patch, which is taken to stay as it is. A rate is that of the most reactive site that was found, however scarce, so a face with few such sites can seem as reactive as one with many. Steps, grain boundaries, dirt, later reactions, the precursor's decomposition in the gas and the growth of nuclei are left out, so a ratio of first steps' rates isn't a film's selectivity. This method's transition states missed our check against measurements: r²SCAN+rVV10 put 18 of 19, mostly of small molecules on silicon and metals, lower against the gas than experiments do, and was off by 0.38 eV on average (76% of their mean size, or 3.7 decades in a rate at 250 °C), and rev-vdW-DF2 by 0.30 eV (59%). A second check judged r²SCAN+rVV10's mean errors by pass marks that we fixed beforehand. Its measurements are mostly of small molecules, and its desorptions mostly of weakly bound ones, near 200 K. The 55 free-energy barriers to desorption from metals were 22% off, mostly too high, which passes, but is no better than guessing one value for all (rev-vdW-DF2 was 30% off, mostly too low, and misses). Without Au and Ag r²SCAN+rVV10's error is 32%, which would miss. The 31 on bare oxides and graphite were 18% off, which passes (rev-vdW-DF2 was 29% off, and misses). The 20 prefactors of desorption were 1.5 decades off, mostly too high, which only just passes, but is no better than guessing one value for all. The 16 free-energy barriers to a first reaction on metals were 26% off, mostly too low, which misses (rev-vdW-DF2 was 26% off, mostly too low, and misses). The 14 free-energy barriers to a layer's decomposition on metals were 51% off, mostly too high, which misses, and is no better than guessing one value for all (rev-vdW-DF2 was 50% off, and misses). The worst was four times too high, in a perfect layer that left its fragments no free site, and 3 more layers gave no value. The 10 chances that a precursor reacts at a collision were 4.2 decades off, too high in 8, which misses, and is no better than guessing one value for all (rev-vdW-DF2 was 4.0 decades off, too high in 8, and misses). About half of those references are our estimates from the dose that saturates a face, whereas the calculation is for its best site. The 12 chances that H₂ or CH₄ reacts at a collision with a metal were 1.6 decades off, too high in 12, which passes (rev-vdW-DF2 was 1.0 decades off, too high in 10, and passes). The 43 full layers' densities were 27% off, which misses. On metals the outcome was right for 42 of 43 molecules that react on heating, and 18 of 27 that leave whole, which misses. Another 5 of its slowest cases hadn't ended. No rate was checked for a precursor of Mo, Ru or Hf, on a native oxide, or for any precursor on a layer.", "definitions": "Energies are electronic ones, in eV, with no zero-point term. A binding energy, a top and a reaction energy count from the surface and the molecule apart, and are negative where they lie lower. A reaction's top is its highest saddle, or what stands in for one, and its products may lie higher still. Its barrier is that top above the whole molecule's bound state, as it's given. No barrier was searched between that state and the gas or a path's start, so the desorption barrier is taken as the binding's size. A reaction's values are those of the site where its path was followed, and its product may lie lower at another. A table of the fastest reaction's rates takes each method's own fastest at each temperature. But on a layer each reaction's way in from the gas was followed too, and gives the top where it's the harder step. A layer's loss counts from the intact layer, with any co-reactant apart. It's that of one of the better-held molecules, so a weaker one may go sooner, and the last ones later. A method that has no value for it is given r²SCAN+rVV10's in the fates. Those and the uptakes are a freshly dosed layer's, before any co-reactant. A star marks what is bound to the surface, and ·H a molecule or ligand that has taken up a hydrogen.", "rates": {"about": "Rates are by transition-state theory, from each named method's energies on r²SCAN+rVV10's structures, with a value for each temperature. The spread is the range of the methods' logarithms. rev-vdW-DF2 and optB88-vdW are close kin, so their agreement shows little. Gases are ideal, with their translation, rigid rotation, symmetry number and spin. Calculated vibrations are r²SCAN+rVV10's harmonic ones, of the whole molecule and of the surface's light atoms that it engages. A small imaginary one counts as real, and any under 50 cm⁻¹ is raised to that. Estimated vibrations come from a rule of ours, which turns a gas's rigid motions into soft vibrations and is fitted to calculated ones, so their prefactors are only typical ones. On 919 calculated states, most of them outside that fit, it misses the free energy's thermal part by 12% on average (about 13-fold in a rate at 280 °C), and by far more with bulky ligands, so it's shifted to match a like calculated state where there is one. For a bulky precursor that is bonded or reacting on an insulator's layer, that shift instead comes from fits of ours to how tightly its structure is held, made on about 4,000 calculated states. With each face left out in turn, they miss those states' thermal part by 5% on average (about threefold in a rate at 250 °C). They're less sure in the most crowded states, and at a top that is no saddle. On a conductor's layer the same fits are used, and are less sure, since they were made on insulators. They're corrected there by half of their mean miss on the clean face, for that precursor or else for others. Every site is taken to cover 0.2 nm², to match the calculated one, to ignore its neighbours and to trap each molecule that strikes it while it's empty. Desorption follows from that by detailed balance. “At once” marks a constant over kT/h, about 10¹³ s⁻¹, where this theory fails and no spread is given. A reaction's rate is how fast an unreacted site is converted for good, if that were its only reaction. A product can fall back until its by-product leaves, or until a further step uses it up, which is assumed to take a second. Only the time that a site spends unreacted is counted, unless a reaction's note says otherwise, so a rate can exceed that step's. A layer's group that leaves as a molecule counts as lost only once it's in the gas. An H atom that splits off an arriving molecule on a metal is assumed not to return. The rate includes the wait for a molecule, so it can't exceed the collisions, and methods that all reach that limit may still differ on the barrier. Tunnelling, other conformers and a weakly bound molecule's free gliding are left out, so the spread isn't the whole error. These are single steps on an ideal face, and not rates of growth.", "celsius": [150, 250, 350], "pressures_Pa": {"precursor": 10, "inhibitor": 100, "co-reactant": 100}}, "surfaces": {"Ru(0001)": {"is": "bare Ru(0001)", "work_function_eV": {"r²SCAN+rVV10": 5.15}}, "hydroxylated SiC": {"is": "4H-SiC(0001), with one OH on each top Si atom", "note": "The full, ordered layer is an idealised ending. It ends on a hexagonally stacked bilayer, which is one of this polytype's two sorts of terrace.", "slab's_band_edges_from_the_vacuum_eV": {"r²SCAN+rVV10": {"highest_filled": -5.78, "lowest_empty": -3.0}, "HSE06-D3(BJ)": {"highest_filled": -6.28, "lowest_empty": -2.91}}}}, "precursor_on_the_clean_surfaces": {"Ru(0001)": {"doubts": ["Some of these results are doubtful; see the notes after them."], "whole_molecule": {"held_by": "10 bonds between its C and the face's Ru, 3 bonds between its Ru and the face's Ru and 1 bond between its O and the face's Ru", "shortest_distances_Å": {"its C to the face's Ru": 2.0, "its Ru to the face's Ru": 2.66, "its O to the face's Ru": 2.19}, "its_most_stretched_bond": "Ru–C, by 61%", "bader_charge_of_the_bound_molecule_e": -1.39, "binding_energy_eV": {"r²SCAN+rVV10": -4.17, "rev-vdW-DF2": -3.54, "optB88-vdW": -3.2, "spread": "0.97 eV (23%)"}, "vibrations": "calculated", "desorption": {"log10_prefactor_per_second_at_250_C": 18.9, "log10_rate_constant_per_second": {"r²SCAN+rVV10": [-32.3, -22.5, -15.8], "rev-vdW-DF2": [-24.7, -16.3, -10.7], "optB88-vdW": [-20.7, -13.1, -8.0], "spread": [11.6, 9.4, 7.8]}}}, "fastest_reaction_by_r²SCAN+rVV10_at_250_C": {"equation": "Ru(tmm)(CO)₃ → C₇H₅O₃Ru* + H*, by C–H scission", "doubts": ["Its top is the highest structure on the lowest way through all that DFT's search calculated, and may be no true saddle.", "Some of these results are doubtful; see the notes after them."], "sort": "scission of one of its C–H bonds", "lengths_at_its_top_Å": {"C–H, parting": 1.57}, "bader_charge_of_the_gas's_atoms_at_its_end_e": -1.74, "reaction_energy_eV": {"r²SCAN+rVV10": -4.55, "rev-vdW-DF2": -3.88, "optB88-vdW": -3.49, "spread": "1.06 eV (23%)"}, "vibrations": "calculated", "log10_prefactor_per_second_at_250_C": 13.1, "notes_on_the_results": {"doubts": ["An approximate top stands in for its transition state, so its rate is rough."]}}, "other_reactions": [{"equation": "Ru(tmm)(CO)₃ → Ru(tmm)(CO)₂* + CO*", "doubts": ["Some of these results are doubtful; see the notes after them."], "r²SCAN+rVV10": {"reaction_energy_eV": -4.26}, "notes_on_the_results": {"doubts": ["At 250 °C its product mostly falls back.", "Its top has no imaginary vibration among the atoms that were moved, so it's very flat, or needs more of the face to move.", "Its reaction energy is that of a lower form of the product, to which no way was calculated."]}}], "notes_on_the_results": {"doubts": ["The bound molecule has a bond far longer than in the gas (Ru–C, by 61%), so it's only loosely called whole. Its binding, and the barriers that count from it, are those of a molecule that has already opened or partly come apart."]}}, "hydroxylated SiC": {"cell": "0.98 nm², 132 atoms before the gas, 1×1 k-points and 540 eV", "whole_molecule": {"held_by": "no bond or hydrogen bond, going by distances", "shortest_distances_Å": {"its O to the face's H": 2.35}, "bader_charge_of_the_bound_molecule_e": 0.0, "binding_energy_eV": {"r²SCAN+rVV10": -0.5, "rev-vdW-DF2": -0.39, "optB88-vdW": -0.59, "HSE06-D3(BJ)": -0.5, "ωB97M-V": -0.53, "spread": "0.20 eV (40%)"}, "vibrations": "calculated", "desorption": {"log10_rate_constant_per_second": {"r²SCAN+rVV10": [12.3, "at once", "at once"], "rev-vdW-DF2": ["at once", "at once", "at once"], "optB88-vdW": [11.2, 12.3, 13.1], "HSE06-D3(BJ)": [12.3, "at once", "at once"], "ωB97M-V": [12.0, 12.9, "at once"]}}}, "fastest_reaction_by_r²SCAN+rVV10_at_250_C": {"equation": "Ru(tmm)(CO)₃ → Ru(tmm)(CO)₂* + CO", "doubts": ["Some of these results are doubtful; see the notes after them."], "sort": "loss of its CO to the gas", "lengths_at_its_top_Å": {"Ru–C, parting": 3.16, "Ru–O, forming": 3.0}, "reaction_energy_with_the_by_product_in_the_gas_eV": {"r²SCAN+rVV10": 1.14, "rev-vdW-DF2": 1.25, "optB88-vdW": 0.99, "HSE06-D3(BJ)": 1.09, "ωB97M-V": 0.81, "spread": "0.44 eV (39%)"}, "vibrations": "calculated", "log10_prefactor_per_second_at_250_C": 13.2, "notes_on_the_results": {"doubts": ["Its saddle is that of one stage of the reaction, and wasn't joined to the reactants and the product, so a higher one may lie on the way."]}}, "other_reactions": [{"equation": "O–H* + Ru(tmm)(CO)₃ → O–Ru(CO)₃(tmm·H)*", "doubts": ["Some of these results are doubtful; see the notes after them."], "r²SCAN+rVV10": {"reaction_energy_eV": 0.04}, "notes_on_the_results": {"doubts": ["At 250 °C its product mostly falls back.", "Its reaction energy is that of a lower form of the product, to which no way was calculated."]}}]}}, "inhibitor_on_the_clean_surfaces": {"Ru(0001)": {"whole_molecule": {"held_by": "1 bond between its N and the face's Ru", "shortest_distances_Å": {"its N to the face's Ru": 2.35}, "its_most_stretched_bond": "Si–N, by 5%", "bader_charge_of_the_bound_molecule_e": 0.03, "binding_energy_eV": {"r²SCAN+rVV10": -1.45, "rev-vdW-DF2": -1.1, "optB88-vdW": -1.15, "spread": "0.35 eV (24%)"}, "vibrations": "calculated", "desorption": {"log10_prefactor_per_second_at_250_C": 18.7, "log10_rate_constant_per_second": {"r²SCAN+rVV10": [1.7, 5.0, 7.2], "rev-vdW-DF2": [5.9, 8.4, 10.0], "optB88-vdW": [5.3, 7.9, 9.6], "spread": [4.2, 3.4, 2.8]}}}, "fastest_reaction_by_r²SCAN+rVV10_at_250_C": {"equation": "SiMe₃(NMe₂) → C₅H₁₄NSi* + H*, by C–H scission", "doubts": ["Some of these results are doubtful; see the notes after them."], "sort": "scission of one of its C–H bonds", "lengths_at_its_top_Å": {"C–H, parting": 1.45}, "bader_charge_of_the_gas's_atoms_at_its_end_e": -0.6, "reaction_energy_eV": {"r²SCAN+rVV10": -2.25, "rev-vdW-DF2": -1.81, "optB88-vdW": -1.68, "spread": "0.57 eV (25%)"}, "vibrations": "calculated", "log10_prefactor_per_second_at_250_C": 12.0, "notes_on_the_results": {"doubts": ["Its reaction energy is that of a lower form of the product, to which no way was calculated."]}}, "other_reactions": [{"equation": "SiMe₃(NMe₂) → SiMe₃* + NMe₂*", "doubts": ["Some of these results are doubtful; see the notes after them."], "r²SCAN+rVV10": {"reaction_energy_eV": -2.14}, "notes_on_the_results": {"doubts": ["No path was found.", "On its path the molecule comes near its periodic image, so the values include that contact.", "Its reaction energy is that of a lower form of the product, to which no way was calculated."]}}]}, "hydroxylated SiC": {"cell": "0.98 nm², 132 atoms before the gas, 1×1 k-points and 540 eV", "whole_molecule": {"held_by": "1 hydrogen bond between its N and the face's H", "shortest_distances_Å": {"its N to the face's H": 2.0}, "bader_charge_of_the_bound_molecule_e": 0.05, "binding_energy_eV": {"r²SCAN+rVV10": -0.64, "rev-vdW-DF2": -0.55, "optB88-vdW": -0.77, "HSE06-D3(BJ)": -0.63, "ωB97M-V": -0.68, "spread": "0.22 eV (34%)"}, "vibrations": "calculated", "desorption": {"log10_prefactor_per_second_at_250_C": 17.9, "log10_rate_constant_per_second": {"r²SCAN+rVV10": [11.5, 12.7, "at once"], "rev-vdW-DF2": [12.5, "at once", "at once"], "optB88-vdW": [9.9, 11.4, 12.4], "HSE06-D3(BJ)": [11.6, 12.8, "at once"], "ωB97M-V": [10.9, 12.3, "at once"], "spread": [2.6, null, null]}}}, "fastest_reaction_by_r²SCAN+rVV10_at_250_C": {"equation": "O–H* + SiMe₃(NMe₂) → O–SiMe₃* + HNMe₂", "doubts": ["Some of these results are doubtful; see the notes after them."], "sort": "exchange of its NMe₂ with the face's O–H", "lengths_at_its_top_Å": {"O–H, parting": 1.88, "H–N, forming": 1.02, "Si–O, forming": 1.87}, "reaction_energy_with_the_by_product_in_the_gas_eV": {"r²SCAN+rVV10": -0.4, "rev-vdW-DF2": -0.27, "optB88-vdW": -0.43, "HSE06-D3(BJ)": -0.43, "ωB97M-V": -0.47, "spread": "0.20 eV (50%)"}, "desorption_barrier_of_the_by_product_eV": {"r²SCAN+rVV10": 0.39, "rev-vdW-DF2": 0.32, "optB88-vdW": 0.47, "HSE06-D3(BJ)": 0.36, "ωB97M-V": 0.42, "spread": "0.15 eV (38%)"}, "vibrations": "calculated", "log10_prefactor_per_second_at_250_C": 8.6, "notes_on_the_results": {"doubts": ["One of its bonds parts where no saddle was located, so its saddle is that of another stage."]}}}}, "inhibitor_layers": {"Ru(0001)": {"form": "a layer of SiC₅H₁₄N from SiMe₃(NMe₂), held by C–Ru and N–Ru bonds (SiMe₃(NMe₂) → SiC₅H₁₄N* + ½ H₂)", "molecules_in_the_cell": 3, "molecules_per_nm2": 1.9, "height_Å": 5.4, "bonds_to_the_face": {"C–Ru": {"for_each_molecule": 3.0, "mean_Å": 2.33}, "N–Ru": {"for_each_molecule": 1.0, "mean_Å": 2.34}}, "share_of_the_face_hidden_from_above": 0.8, "widest_opening_from_above_Å": 1.8, "widest_opening_with_one_missing_Å": 7.6, "energy_of_adding_the_first_eV": {"r²SCAN+rVV10": -1.65, "rev-vdW-DF2": -1.35, "optB88-vdW": -1.29, "spread": "0.36 eV (22%)"}, "loss_by_heat": {"equation": "C₅H₁₄NSi* → CH₂* + C₄H₁₂NSi*", "doubts": ["Only the scission of one of each molecule's Si–C bonds was searched. Its other bonds may part far sooner.", "Some of these results are doubtful; see the notes after them."], "reaction_energy_eV": {"r²SCAN+rVV10": -0.73, "rev-vdW-DF2": -0.68, "optB88-vdW": -0.59, "spread": "0.14 eV (19%)"}, "vibrations": "calculated and estimated", "log10_rate_of_crossing_its_top_per_molecule_per_second": {"r²SCAN+rVV10": [10.1, 10.6, 11.0], "rev-vdW-DF2": [10.3, 10.8, 11.1], "optB88-vdW": [9.4, 10.1, 10.5], "spread": [0.9, 0.7, 0.6]}, "notes_on_the_results": {"doubts": ["By r²SCAN+rVV10 at 250 °C its product mostly falls back, so its rate of crossing is an upper limit on its decomposing by this path.", "Another proposed path, which might be lower, came to nothing in DFT.", "In C₅H₁₄NSi* → CH₂* + C₄H₁₂NSi* nothing was followed to the gas. Its products were reached by no joined path, and may still lie far above their lowest places. So the molecule may decompose nearly as fast as it crosses that top.", "Its reaction energy is that of a lower form of the product, to which no way was calculated."]}}, "loss_by_H₂": {"equation": "C₅H₁₄NSi* + H₂ → SiMe₃(NMe₂) + H*", "doubts": ["Some of these results are doubtful; see the notes after them."], "reaction_energy_with_the_by_product_in_the_gas_eV": {"r²SCAN+rVV10": 0.61, "rev-vdW-DF2": 0.45, "optB88-vdW": 0.54, "spread": "0.16 eV (26%)"}, "vibrations": "calculated", "log10_rate_per_molecule_per_second": {"r²SCAN+rVV10": [-1.6, 2.5, 4.5], "rev-vdW-DF2": [1.6, 3.6, 3.9], "optB88-vdW": [2.0, 3.4, 3.5], "spread": [3.6, 1.1, 1.0]}, "notes_on_the_results": {"doubts": ["Its path passes through a minimum at -1.14 eV in r²SCAN+rVV10, and its rate includes the wait there, with another state's vibrations standing in for that minimum's.", "This is of H₂'s binding. The face has rearranged under the bound molecule, in that 2 of its Ru–C and 1 of its Ru–H bonds parted. The binding includes that, and no barrier to it was searched for.", "This is of H₂'s binding. The bound molecule has a bond far longer than in the gas (H–H, by 31%), so it's only loosely called whole.", "The layer is crowded, in that its weakest molecule gains 0.4 eV less than a lone one in r²SCAN+rVV10. Any one molecule's loss can relieve that, so a fast loss may only thin the layer."]}}}, "hydroxylated SiC": {"no_layer": "No layer was built, since by r²SCAN+rVV10 the whole molecule leaves within a second even at 100 °C, and no reaction that was found would leave a lasting product within an hour at 1 kPa and up to 400 °C."}}, "precursor_on_a_full_layer": {"Ru(0001)": {"note": "These take the layer as given, though r²SCAN+rVV10 doesn't show it to stay at 150 or 250 or 350 °C.", "cell": "1.57 nm², with 163 atoms in the slab and its layer, 2×2 k-points and a cutoff of 540 eV", "not_searched": ["No attack on the inhibitor was searched, since none of the usual sorts suits it and this precursor."], "whole_molecule": {"held_by": "no bond or hydrogen bond, going by distances", "shortest_distances_Å": {"its O to an inhibitor's H": 2.4}, "height_of_its_Ru_above_the_undisturbed_layer's_highest_heavy_atom_Å": 2.3, "bader_charge_of_the_bound_molecule_e": -0.02, "binding_energy_eV": {"r²SCAN+rVV10": -0.45, "rev-vdW-DF2": -0.33, "optB88-vdW": -0.55, "spread": "0.22 eV (49%)"}, "vibrations": "estimated", "desorption": {"log10_rate_constant_per_second": {"r²SCAN+rVV10": ["at once", "at once", "at once"], "rev-vdW-DF2": ["at once", "at once", "at once"], "optB88-vdW": [12.3, "at once", "at once"]}}}, "notes_on_the_results": {"doubts": ["The whole precursor binds more strongly once it has entered between the inhibitors, which is listed as a reaction."]}}}, "precursor_on_a_layer_with_one_molecule_missing": {"Ru(0001)": {"note": "These take the layer as given, though r²SCAN+rVV10 doesn't show it to stay at 150 or 250 or 350 °C.", "cell": "1.57 nm², with 142 atoms in the slab and its layer, 2×2 k-points and a cutoff of 540 eV", "not_searched": ["No further reaction was searched, since in the learned potential the precursor reacts freely with the face itself."], "whole_molecule": {"held_by": "bonding of its C to the face's Ru, bonding of its Ru to the face's Ru and bonding of its O to the face's Ru", "shortest_distances_Å": {"its Ru to the face's Ru": 2.62, "its C to the face's Ru": 1.95}, "height_of_its_Ru_above_the_undisturbed_layer's_highest_heavy_atom_Å": -2.3, "bader_charge_of_the_bound_molecule_e": -1.38, "binding_energy_eV": {"r²SCAN+rVV10": -3.9, "rev-vdW-DF2": -3.33, "optB88-vdW": -3.19, "spread": "0.71 eV (18%)"}, "vibrations": "estimated", "desorption": {"log10_prefactor_per_second_at_250_C": 19.0, "log10_rate_constant_per_second": {"r²SCAN+rVV10": [-27.3, -18.4, -12.4], "rev-vdW-DF2": [-20.4, -12.9, -7.8], "optB88-vdW": [-18.8, -11.6, -6.7], "spread": [8.5, 6.8, 5.7]}}}, "fastest_reaction_by_r²SCAN+rVV10_at_250_C": {"equation": "Ru(tmm)(CO)₃ → Ru(tmm)(CO)₂* + CO*", "doubts": ["Some of these results are doubtful; see the notes after them."], "sort": "scission of its Ru–CO bond", "reaction_energy_eV": {"r²SCAN+rVV10": -3.65, "rev-vdW-DF2": -2.98, "optB88-vdW": -2.99, "spread": "0.67 eV (18%)"}, "vibrations": "estimated", "notes_on_the_results": {"doubts": ["Its energy rises all the way to its products, with no transition state. By r²SCAN+rVV10 at 250 °C its product mostly falls back, so its rate rests on the assumed further step, and would be higher if that is quicker, as when its parts move apart on the metal or one of them desorbs."]}}}}, "comparison": {"about": "These are calculated steps on ideal slabs, and no forecast of whether or where a film grows, even where the methods agree. A rule that we built on such steps called 22 of 50 published cases of selective deposition rightly (44%), where always saying “no selectivity” gets 25. What follows comes from the same states as the rates above. The precursor's uptake is how often an empty site gains it for at least a second. Where the bound molecule stays that long, every collision is assumed to count, less any that a calculated saddle before that state turns back. Otherwise it's the collisions times the chance of its likeliest reaction that leaves its central atom there. It has a range where a product can fall back or carry that atom off, or where the whole molecule, if it ignored its neighbours, would fill most sites but leaves within a second, as the further step that uses that state up takes a second or no time. Where r²SCAN+rVV10 has a by-product leave within that second, its calculated exit is the further step, and gives no range. By our own criterion the inhibitor stays where a lone molecule takes the layer's form within 100 s at 100 Pa, and then can't return to the gas within a second. A form that loses an H to a metal, or an acidic one to a bare metallic nitride's N or a metal's adsorbed O (whose hop to the metal is assumed), stays instead unless it's over 0.2 eV uphill in free energy, with that H adsorbed or gone as H₂ at 0.1 Pa, and always where we lack the H's energy. The layer is then taken to be complete, unless heat removes one of its molecules, or takes one over the top of a scission on a metal (other than a β hydrogen's), within a second, which may only thin it, and the precursor then has no rate. Nor has it where a form that wouldn't last crosses such a top, or loses one of two fragments other than H, sooner than it returns to the gas. Otherwise, where no form stays the surface is taken to be clean, though a few molecules may still break there, and where only another form does, whose layer wasn't calculated, the precursor has no rate. A layer is full by our own cut-off on what a further molecule gains, and a missing molecule's site is as it was before the inhibitor came. Further bonds, cross-links and reactions of a molecule's leftover ligands are left out, and only a few sorts of loss were searched. A form that has given off a by-product is assumed not to return, though on a hydroxylated oxide it might, by taking a neighbouring OH's proton.", "the_inhibitor's_fate": {"Ru(0001)": {"note": "These leave out a possible way of decomposing, which wasn't searched.", "r²SCAN+rVV10": ["thins or decomposes", "thins or decomposes", "thins or decomposes"], "rev-vdW-DF2": ["thins or decomposes", "thins or decomposes", "thins or decomposes"], "optB88-vdW": ["thins or decomposes", "thins or decomposes", "thins or decomposes"]}, "hydroxylated SiC": {"r²SCAN+rVV10": ["reacts too slowly to stay", "reacts too slowly to stay", "reacts too slowly to stay"], "rev-vdW-DF2": ["reacts too slowly to stay", "reacts too slowly to stay", "reacts too slowly to stay"], "optB88-vdW": ["reacts too slowly to stay", "reacts too slowly to stay", "reacts too slowly to stay"], "HSE06-D3(BJ)": ["reacts too slowly to stay", "reacts too slowly to stay", "reacts too slowly to stay"], "ωB97M-V": ["reacts too slowly to stay", "reacts too slowly to stay", "reacts too slowly to stay"]}}, "log10_of_the_precursor's_uptake_on_Ru(0001)_over_that_on_hydroxylated SiC": {"without the inhibitor": {"r²SCAN+rVV10": [21.2, 17.8, 15.6], "rev-vdW-DF2": [22.6, 19.0, 16.5], "optB88-vdW": [18.7, 15.8, 13.9], "spread": [3.9, 3.2, 2.6]}}, "at_250_C": {"the inhibitor": "By r²SCAN+rVV10, on Ru(0001) the inhibitor thins or decomposes, and on hydroxylated SiC it reacts too slowly to stay. On Ru(0001) heat breaks up a better-held molecule of the layer in very roughly 10^-11 s (C₅H₁₄NSi* → CH₂* + C₄H₁₂NSi*, -0.7 eV), though its fragments may rejoin. What that leaves can differ from the calculated gap. On Ru(0001) H₂ removes a better-held molecule of the layer in about 10^-3 s (C₅H₁₄NSi* + H₂ → SiMe₃(NMe₂) + H*, +0.6 eV), which may only thin it, as it's crowded. What that leaves can differ from the calculated gap.", "without the inhibitor": "By r²SCAN+rVV10, on Ru(0001) the precursor binds by 4.2 eV and stays, and is assumed to be taken up at every collision, which is an upper limit, as any barrier on its way in is left out. On Ru(0001) its bound state already has a bond far longer than in the gas, and so is partly reacted. On hydroxylated SiC the precursor is taken up by reacting (Ru(tmm)(CO)₃ → Ru(tmm)(CO)₂* + CO), at under 10^-10 s⁻¹. On hydroxylated SiC part of that reaction's way has no calculated top, so the rate may be too high. Its calculated uptake is at least tenfold faster on Ru(0001) by all 3 methods."}}, "run_times": {"about": "Measured hours of all the calculations that this pair draws on, most of which other records share. A card is a GPU.", "programs": ["dft", "dft", "PET-MAD-S 1.6.0", "simple-dftd3 1.7"], "r²SCAN+rVV10": {"core_hours": 1727.47}, "rev-vdW-DF2": {"core_hours": 158.74}, "optB88-vdW": {"core_hours": 170.62}, "HSE06-D3(BJ)": {"core_hours": 21.15, "card_hours": 0.01}, "ωB97M-V": {"core_hours": 43.3, "card_hours": 0.01}, "searches, and other runs": {"core_hours": 576.53, "card_hours": 0.21}}}